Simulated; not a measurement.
{"material": "amorphous Si₀.₈Be₀.₂O₁.₈ on GaAs", "family": "amorphous insulators on silicon, germanium and other cubic channels", "design": {"channel": "GaAs", "host": "Si", "guest": "Be", "share": 0.2, "nitrogen": 0}, "what": "one periodic stack of amorphous Si₀.₈Be₀.₂O₁.₈ and GaAs(001), with two interfaces", "formula": "Be11Ga48As40O111Si44", "method": "A stack is periodic, with two abrupt interfaces on GaAs(001), and has no native oxide, interlayer, hydrogen or fixed charge. Both of the channel's faces end in Ga. The insulator has just enough extra anions to take the electrons of the faces' cut bonds. The insulator was melted and quenched between the faces by the learned potential PET-MAD, with every mass set to 25 u, under restraints that keep the channel whole, its back bonds free of anions, the anions apart and the film unpolarised. Then r²SCAN relaxed it for up to about eight steps at one k-point, with the channel's inner planes held, and lined up the two sides by the potentials at their atoms. The insulator's edges are medians over 6 cells of the glass alone, which PET-MAD quenched and r²SCAN relaxed. They are from PBE0 with 1/ε∞ of exact exchange, in one snapshot of PET-MAD's zero-point and 300 K vibrations. The channel's edges are HSE06's at r²SCAN's lattice, with the valence edge raised as spin–orbit coupling raises r²SCAN's. The code is our DFT code, but for the channel's lattice and spin–orbit shift and the glass's ε∞, which are VASP's.", "check_against_measurements": {"summary": "This method failed its check, against internal photoemission from one group on 12 channels and photoemission from seven groups on silicon. Between channels, a change in the insulator's conduction edge over the channel's valence edge was 0.68 eV off (root mean square), where 0.5 was allowed and predicting no change gives 0.70. A change of insulator was 0.69 eV off for electrons, against 0.64, and 0.87 for holes, against 0.92. Without silica, both were about twice as far off as predicting no change. Against internal photoemission, the conduction edges of insulators other than silica lay 0.5 eV too low on silicon, on average, and 0.5 eV too high on germanium. Barriers for holes were 0.7 eV too high on average, and Al₂O₃'s and HfO₂'s on silicon 0.9 to 2.3 eV too high. Nine of the alloy channels weren't compared, SiGe among them. The channel's gap, which the barrier for electrons subtracts, is unchecked, as are the density, the permittivity and the bonds.", "properties": {}}, "caveats": ["The potential feels no long-range field, and it sets where the ions near the interface end up, and so the interface's dipole. Melting eight pairs again in r²SCAN moved their mean barriers by up to 0.7 eV, and the standard errors leave that out.", "A stack has a gap if r²SCAN gives it over 0.3 eV at its one k-point. The others are averaged in, and the mean is unsound if they are the majority.", "By our own rule, a cell is partly crystallised if its cations' strongest Bragg peak is over half a perfect crystal's. Glassy ones have 0.15 to 0.4 of it, and some lie between.", "The hybrid's gaps of these glasses can miss those of real films by about 2 eV either way. Silica's is 9.9 eV against a measured 8.9 (Afanas'ev and Stesmans, 2000)."], "this_stack": {"electron_barrier_ev": 3.142, "hole_barrier_ev": 4.922, "r2scan_gap_at_one_k_point_ev": 1.757}, "mean_of_all_stacks": {"electron_barrier_ev": 4.207, "hole_barrier_ev": 3.854, "percent_with_a_gap": 90.0}, "partly_crystallised": false, "strongest_bragg_peak_of_the_cations": 0.148, "mean_atom_of_the_channel_faces": {"bonds_to_insulator_anions": 1.875, "bonds_to_insulator_cations": 0.062, "bonds_along_the_face": 0.0, "share_with_under_four_bonds": 0.125}, "largest_force_left_ev_angstrom": 0.026, "quench_ps": 14.1, "structure_from_learned_potential": {"lattice_angstrom": [[11.336, 0.0, 0.0], [0.0, 11.336, 0.0], [0.0, 0.0, 33.201]], "sites_fractional": [["Ga", 0.9911, 0.9755, 0.4288], ["Ga", 0.2262, 0.2758, 0.4238], ["Ga", 0.038, 0.5516, 0.4175], ["Ga", 0.2422, 0.7429, 0.4318], ["Ga", 0.5036, 0.0267, 0.4209], ["Ga", 0.7271, 0.2319, 0.4175], ["Ga", 0.5362, 0.5435, 0.4307], ["Ga", 0.7334, 0.7528, 0.4337], ["As", 0.1068, 0.3839, 0.3787], ["As", 0.3532, 0.1337, 0.3848], ["As", 0.1259, 0.8678, 0.3845], ["As", 0.3809, 0.6318, 0.3877], ["As", 0.6213, 0.3873, 0.3843], ["As", 0.8784, 0.1142, 0.3849], ["As", 0.6155, 0.8715, 0.3859], ["As", 0.8652, 0.6374, 0.387], ["Ga", 0.9922, 0.2429, 0.3401], ["Ga", 0.2453, 0.998, 0.3417], ["Ga", 0.9987, 0.751, 0.3412], ["Ga", 0.2562, 0.5028, 0.3425], ["Ga", 0.4944, 0.2535, 0.3431], ["Ga", 0.7477, 0.9949, 0.3427], ["Ga", 0.4972, 0.7494, 0.3416], ["Ga", 0.7513, 0.5016, 0.342], ["As", 0.125, 0.125, 0.2988], ["As", 0.375, 0.375, 0.2988], ["As", 0.125, 0.625, 0.2988], ["As", 0.375, 0.875, 0.2988], ["As", 0.625, 0.125, 0.2988], ["As", 0.875, 0.375, 0.2988], ["As", 0.625, 0.625, 0.2988], ["As", 0.875, 0.875, 0.2988], ["Ga", 0.0, 0.0, 0.2561], ["Ga", 0.25, 0.25, 0.2561], ["Ga", 0.0, 0.5, 0.2561], ["Ga", 0.25, 0.75, 0.2561], ["Ga", 0.5, 0.0, 0.2561], ["Ga", 0.75, 0.25, 0.2561], ["Ga", 0.5, 0.5, 0.2561], ["Ga", 0.75, 0.75, 0.2561], ["As", 0.125, 0.375, 0.2134], ["As", 0.375, 0.125, 0.2134], ["As", 0.125, 0.875, 0.2134], ["As", 0.375, 0.625, 0.2134], ["As", 0.625, 0.375, 0.2134], ["As", 0.875, 0.125, 0.2134], ["As", 0.625, 0.875, 0.2134], ["As", 0.875, 0.625, 0.2134], ["Ga", 0.0, 0.25, 0.1707], ["Ga", 0.25, 0.0, 0.1707], ["Ga", 0.0, 0.75, 0.1707], ["Ga", 0.25, 0.5, 0.1707], ["Ga", 0.5, 0.25, 0.1707], ["Ga", 0.75, 0.0, 0.1707], ["Ga", 0.5, 0.75, 0.1707], ["Ga", 0.75, 0.5, 0.1707], ["As", 0.125, 0.125, 0.128], ["As", 0.375, 0.375, 0.128], ["As", 0.125, 0.625, 0.128], ["As", 0.375, 0.875, 0.128], ["As", 0.625, 0.125, 0.128], ["As", 0.875, 0.375, 0.128], ["As", 0.625, 0.625, 0.128], ["As", 0.875, 0.875, 0.128], ["Ga", 0.005, 0.9981, 0.0803], ["Ga", 0.2535, 0.2419, 0.0865], ["Ga", 0.9995, 0.5044, 0.0867], ["Ga", 0.2459, 0.749, 0.0847], ["Ga", 0.5045, 0.9974, 0.0877], ["Ga", 0.7543, 0.2491, 0.085], ["Ga", 0.5058, 0.4959, 0.088], ["Ga", 0.7584, 0.75, 0.0847], ["As", 0.1395, 0.3859, 0.0494], ["As", 0.3752, 0.1064, 0.045], ["As", 0.1281, 0.8614, 0.036], ["As", 0.3885, 0.6276, 0.0478], ["As", 0.633, 0.3801, 0.0448], ["As", 0.8761, 0.1364, 0.037], ["As", 0.636, 0.8836, 0.0446], ["As", 0.8702, 0.6149, 0.0402], ["Ga", 0.0131, 0.2809, 0.0041], ["Ga", 0.3053, 0.9384, 0.9987], ["Ga", 0.0214, 0.6918, 0.9956], ["Ga", 0.3026, 0.4689, 0.0104], ["Ga", 0.5027, 0.245, 0.0118], ["Ga", 0.7224, 0.0302, 0.9978], ["Ga", 0.5207, 0.7448, 0.0063], ["Ga", 0.7098, 0.5287, 0.9953], ["O", 0.8214, 0.0531, 0.59], ["O", 0.2953, 0.4836, 0.9515], ["O", 0.9095, 0.9021, 0.5369], ["O", 0.1041, 0.8905, 0.7417], ["O", 0.3359, 0.8255, 0.7217], ["O", 0.971, 0.4829, 0.7715], ["Be", 0.433, 0.0813, 0.5813], ["Si", 0.9413, 0.6199, 0.7783], ["Be", 0.2136, 0.5054, 0.8716], ["Be", 0.6954, 0.0842, 0.6005], ["O", 0.0372, 0.5984, 0.5642], ["O", 0.6085, 0.8117, 0.5995], ["O", 0.4664, 0.9853, 0.844], ["Si", 0.5517, 0.5135, 0.5796], ["Si", 0.3816, 0.0336, 0.8835], ["O", 0.6978, 0.3591, 0.6706], ["Be", 0.4262, 0.7899, 0.9283], ["O", 0.4526, 0.8729, 0.5394], ["O", 0.0218, 0.6656, 0.8146], ["Si", 0.2309, 0.8392, 0.7541], ["Si", 0.2057, 0.0633, 0.5648], ["Si", 0.9334, 0.9712, 0.5793], ["Si", 0.4113, 0.4172, 0.627], ["O", 0.6511, 0.151, 0.6406], ["Si", 0.9384, 0.3451, 0.7702], ["O", 0.07, 0.0236, 0.5758], ["O", 0.6668, 0.8106, 0.8292], ["Si", 0.7063, 0.7495, 0.786], ["O", 0.4722, 0.2771, 0.7592], ["O", 0.7027, 0.9943, 0.9436], ["O", 0.4816, 0.3047, 0.6383], ["O", 0.2652, 0.6083, 0.5571], ["O", 0.8354, 0.3279, 0.7366], ["Be", 0.0428, 0.6779, 0.9113], ["O", 0.6596, 0.4813, 0.7348], ["Si", 0.5916, 0.8349, 0.6474], ["Si", 0.3646, 0.3593, 0.9351], ["O", 0.7456, 0.8504, 0.7545], ["O", 0.6533, 0.4148, 0.5827], ["O", 0.8087, 0.6532, 0.7926], ["O", 0.0721, 0.0941, 0.7054], ["O", 0.3455, 0.1618, 0.8671], ["Si", 0.3656, 0.9194, 0.5036], ["O", 0.1501, 0.2989, 0.6829], ["Si", 0.8064, 0.9306, 0.5052], ["O", 0.5752, 0.0288, 0.5804], ["Si", 0.5905, 0.0744, 0.6771], ["O", 0.0601, 0.0008, 0.8649], ["O", 0.3295, 0.8298, 0.4689], ["O", 0.6079, 0.6399, 0.9791], ["O", 0.2745, 0.9435, 0.8861], ["O", 0.421, 0.1588, 0.5449], ["Si", 0.7624, 0.4181, 0.7071], ["Si", 0.165, 0.6767, 0.8169], ["Si", 0.3867, 0.3876, 0.476], ["O", 0.8009, 0.2736, 0.5419], ["O", 0.3109, 0.323, 0.8114], ["O", 0.9282, 0.4285, 0.8896], ["O", 0.1699, 0.6423, 0.9815], ["O", 0.1906, 0.1992, 0.55], ["Si", 0.1486, 0.6891, 0.5606], ["Si", 0.4144, 0.1611, 0.7395], ["O", 0.0678, 0.3855, 0.536], ["O", 0.3096, 0.0446, 0.5967], ["O", 0.6803, 0.889, 0.5252], ["O", 0.2896, 0.3956, 0.5149], ["O", 0.0928, 0.5194, 0.6879], ["O", 0.2697, 0.9401, 0.788], ["O", 0.6402, 0.6424, 0.4609], ["O", 0.6207, 0.171, 0.8948], ["O", 0.4491, 0.025, 0.4805], ["Si", 0.0422, 0.1384, 0.8782], ["Si", 0.0442, 0.799, 0.6338], ["O", 0.0745, 0.8087, 0.9119], ["O", 0.1793, 0.7934, 0.8439], ["Si", 0.598, 0.0854, 0.9328], ["O", 0.567, 0.61, 0.5465], ["O", 0.336, 0.6955, 0.9235], ["O", 0.4613, 0.5938, 0.7127], ["O", 0.7232, 0.3539, 0.8725], ["O", 0.1287, 0.2261, 0.8515], ["O", 0.6231, 0.1763, 0.5112], ["O", 0.9686, 0.6751, 0.734], ["Si", 0.7724, 0.4105, 0.5527], ["O", 0.2924, 0.2368, 0.9407], ["O", 0.5106, 0.5342, 0.6298], ["Si", 0.1686, 0.3009, 0.5175], ["Be", 0.1194, 0.8995, 0.5069], ["O", 0.8878, 0.3218, 0.8153], ["Si", 0.591, 0.304, 0.8798], ["O", 0.8171, 0.0708, 0.4971], ["Si", 0.9728, 0.5987, 0.6924], ["O", 0.7118, 0.8247, 0.6743], ["O", 0.2258, 0.5579, 0.8315], ["O", 0.4902, 0.4827, 0.4813], ["O", 0.9775, 0.6911, 0.6562], ["Be", 0.6409, 0.576, 0.5062], ["O", 0.4187, 0.441, 0.5766], ["O", 0.1448, 0.5818, 0.9035], ["O", 0.9099, 0.1934, 0.8764], ["O", 0.2161, 0.7091, 0.7729], ["O", 0.779, 0.4633, 0.9517], ["O", 0.5093, 0.8041, 0.8908], ["O", 0.2443, 0.9787, 0.5238], ["O", 0.1495, 0.7556, 0.6048], ["O", 0.9022, 0.9368, 0.7044], ["Si", 0.4465, 0.3538, 0.7989], ["Si", 0.5814, 0.8961, 0.5602], ["O", 0.0629, 0.9715, 0.4747], ["O", 0.4953, 0.7419, 0.6653], ["O", 0.9971, 0.39, 0.9644], ["O", 0.4738, 0.4884, 0.7855], ["Si", 0.5488, 0.5547, 0.7508], ["O", 0.4575, 0.0499, 0.7677], ["O", 0.6898, 0.0311, 0.7089], ["O", 0.3199, 0.407, 0.4345], ["O", 0.5318, 0.9601, 0.6563], ["Si", 0.4874, 0.1555, 0.5034], ["O", 0.101, 0.893, 0.665], ["Si", 0.5346, 0.8352, 0.846], ["O", 0.8236, 0.8609, 0.4624], ["O", 0.4836, 0.1444, 0.6977], ["O", 0.1539, 0.2532, 0.4727], ["Si", 0.2629, 0.2723, 0.8538], ["O", 0.4683, 0.0318, 0.9216], ["O", 0.2723, 0.1753, 0.7356], ["O", 0.8551, 0.518, 0.6908], ["O", 0.5954, 0.1515, 0.9774], ["O", 0.5952, 0.6797, 0.7672], ["O", 0.2475, 0.0166, 0.9563], ["O", 0.1366, 0.6307, 0.4484], ["Si", 0.0195, 0.462, 0.5744], ["Si", 0.0436, 0.9551, 0.7039], ["Si", 0.142, 0.8865, 0.8781], ["O", 0.1366, 0.1776, 0.9984], ["Si", 0.2372, 0.6137, 0.9399], ["O", 0.6213, 0.1222, 0.4325], ["O", 0.4325, 0.2534, 0.4738], ["O", 0.0823, 0.1489, 0.9243], ["Si", 0.9137, 0.473, 0.9371], ["Be", 0.6158, 0.2874, 0.646], ["O", 0.1305, 0.7802, 0.5251], ["Si", 0.1506, 0.4217, 0.6586], ["Si", 0.1376, 0.211, 0.7213], ["Si", 0.7655, 0.9091, 0.7105], ["O", 0.4954, 0.3574, 0.9127], ["O", 0.4149, 0.3592, 0.9854], ["Si", 0.7607, 0.2012, 0.5021], ["O", 0.2794, 0.3846, 0.8856], ["O", 0.7454, 0.4956, 0.5158], ["O", 0.529, 0.3142, 0.8361], ["O", 0.0883, 0.4172, 0.615], ["Si", 0.1908, 0.1447, 0.9557], ["O", 0.9374, 0.8666, 0.612], ["O", 0.7918, 0.2819, 0.4642], ["O", 0.8809, 0.4452, 0.5818], ["O", 0.0557, 0.2696, 0.7568], ["Be", 0.5053, 0.6084, 0.6684], ["Si", 0.4065, 0.9515, 0.7972], ["O", 0.4251, 0.8438, 0.9741], ["Be", 0.4184, 0.7359, 0.7063], ["O", 0.4563, 0.8181, 0.8045], ["Si", 0.8617, 0.325, 0.8634], ["Be", 0.3167, 0.495, 0.5482], ["O", 0.9544, 0.6174, 0.9412], ["O", 0.2908, 0.4524, 0.6481]]}, "structure_after_r2scan": {"lattice_angstrom": [[11.336, 0.0, 0.0], [0.0, 11.336, 0.0], [0.0, 0.0, 33.201]], "sites_fractional": [["Ga", 0.9942, 0.9832, 0.4261], ["Ga", 0.225, 0.2705, 0.4216], ["Ga", 0.0334, 0.5458, 0.4167], ["Ga", 0.2376, 0.7391, 0.43], ["Ga", 0.5021, 0.0224, 0.4205], ["Ga", 0.7231, 0.228, 0.4182], ["Ga", 0.5293, 0.538, 0.4299], ["Ga", 0.7272, 0.7452, 0.4323], ["As", 0.1046, 0.3813, 0.3777], ["As", 0.3532, 0.1302, 0.3844], ["As", 0.1247, 0.8683, 0.3836], ["As", 0.3778, 0.6295, 0.3869], ["As", 0.6191, 0.3844, 0.3848], ["As", 0.875, 0.1153, 0.3842], ["As", 0.6127, 0.8684, 0.3854], ["As", 0.863, 0.6342, 0.3865], ["Ga", 0.9903, 0.2414, 0.3394], ["Ga", 0.2451, 0.9965, 0.3409], ["Ga", 0.9965, 0.7493, 0.3412], ["Ga", 0.2545, 0.5014, 0.3423], ["Ga", 0.494, 0.2521, 0.343], ["Ga", 0.7455, 0.9924, 0.3425], ["Ga", 0.4951, 0.7471, 0.341], ["Ga", 0.7495, 0.499, 0.3419], ["As", 0.125, 0.125, 0.2988], ["As", 0.375, 0.375, 0.2988], ["As", 0.125, 0.625, 0.2988], ["As", 0.375, 0.875, 0.2988], ["As", 0.625, 0.125, 0.2988], ["As", 0.875, 0.375, 0.2988], ["As", 0.625, 0.625, 0.2988], ["As", 0.875, 0.875, 0.2988], ["Ga", 0.0, 0.0, 0.2561], ["Ga", 0.25, 0.25, 0.2561], ["Ga", 0.0, 0.5, 0.2561], ["Ga", 0.25, 0.75, 0.2561], ["Ga", 0.5, 0.0, 0.2561], ["Ga", 0.75, 0.25, 0.2561], ["Ga", 0.5, 0.5, 0.2561], ["Ga", 0.75, 0.75, 0.2561], ["As", 0.125, 0.375, 0.2134], ["As", 0.375, 0.125, 0.2134], ["As", 0.125, 0.875, 0.2134], ["As", 0.375, 0.625, 0.2134], ["As", 0.625, 0.375, 0.2134], ["As", 0.875, 0.125, 0.2134], ["As", 0.625, 0.875, 0.2134], ["As", 0.875, 0.625, 0.2134], ["Ga", 0.0, 0.25, 0.1707], ["Ga", 0.25, 0.0, 0.1707], ["Ga", 0.0, 0.75, 0.1707], ["Ga", 0.25, 0.5, 0.1707], ["Ga", 0.5, 0.25, 0.1707], ["Ga", 0.75, 0.0, 0.1707], ["Ga", 0.5, 0.75, 0.1707], ["Ga", 0.75, 0.5, 0.1707], ["As", 0.125, 0.125, 0.128], ["As", 0.375, 0.375, 0.128], ["As", 0.125, 0.625, 0.128], ["As", 0.375, 0.875, 0.128], ["As", 0.625, 0.125, 0.128], ["As", 0.875, 0.375, 0.128], ["As", 0.625, 0.625, 0.128], ["As", 0.875, 0.875, 0.128], ["Ga", 0.0035, 0.9989, 0.0802], ["Ga", 0.253, 0.2414, 0.086], ["Ga", 0.9994, 0.504, 0.0863], ["Ga", 0.246, 0.7483, 0.0847], ["Ga", 0.5037, 0.9978, 0.0869], ["Ga", 0.754, 0.2486, 0.0848], ["Ga", 0.5057, 0.496, 0.0875], ["Ga", 0.758, 0.7492, 0.0845], ["As", 0.1385, 0.3846, 0.0482], ["As", 0.3724, 0.1048, 0.0433], ["As", 0.129, 0.8627, 0.0356], ["As", 0.3862, 0.6255, 0.0466], ["As", 0.6333, 0.3801, 0.0441], ["As", 0.874, 0.1349, 0.0361], ["As", 0.6342, 0.8816, 0.0438], ["As", 0.8684, 0.6129, 0.0391], ["Ga", 0.0117, 0.2786, 0.003], ["Ga", 0.3048, 0.937, 0.9961], ["Ga", 0.0256, 0.6945, 0.9976], ["Ga", 0.3019, 0.4656, 0.0093], ["Ga", 0.5024, 0.2437, 0.0116], ["Ga", 0.7195, 0.0276, 0.9972], ["Ga", 0.519, 0.7426, 0.0052], ["Ga", 0.7083, 0.5265, 0.9934], ["O", 0.8065, 0.044, 0.5881], ["O", 0.2898, 0.4761, 0.95], ["O", 0.8956, 0.888, 0.5368], ["O", 0.1025, 0.8825, 0.7402], ["O", 0.3357, 0.819, 0.722], ["O", 0.9645, 0.4805, 0.7673], ["Be", 0.4183, 0.0749, 0.5803], ["Si", 0.9327, 0.6176, 0.7729], ["Be", 0.2, 0.4966, 0.8706], ["Be", 0.6806, 0.0778, 0.5974], ["O", 0.0309, 0.5926, 0.5611], ["O", 0.5967, 0.8041, 0.5987], ["O", 0.4646, 0.9819, 0.8426], ["Si", 0.5465, 0.5119, 0.5777], ["Si", 0.3776, 0.0281, 0.8823], ["O", 0.6866, 0.3506, 0.6693], ["Be", 0.4259, 0.7829, 0.927], ["O", 0.4381, 0.8645, 0.539], ["O", 0.0103, 0.6692, 0.8087], ["Si", 0.2287, 0.8321, 0.7537], ["Si", 0.1919, 0.0581, 0.5628], ["Si", 0.92, 0.9638, 0.5777], ["Si", 0.4029, 0.4152, 0.624], ["O", 0.6384, 0.1468, 0.6372], ["Si", 0.9334, 0.342, 0.7674], ["O", 0.0556, 0.0184, 0.5729], ["O", 0.6614, 0.805, 0.8261], ["Si", 0.697, 0.7469, 0.7821], ["O", 0.4688, 0.2727, 0.7571], ["O", 0.6974, 0.989, 0.9432], ["O", 0.4713, 0.302, 0.6358], ["O", 0.2581, 0.6052, 0.5531], ["O", 0.8281, 0.3232, 0.7346], ["Be", 0.0395, 0.6738, 0.9121], ["O", 0.6547, 0.4786, 0.7326], ["Si", 0.5878, 0.8299, 0.6465], ["Si", 0.3639, 0.3543, 0.9346], ["O", 0.7336, 0.8507, 0.7516], ["O", 0.6463, 0.4115, 0.582], ["O", 0.7988, 0.6491, 0.7864], ["O", 0.0717, 0.0848, 0.703], ["O", 0.3386, 0.155, 0.8655], ["Si", 0.3559, 0.9151, 0.5025], ["O", 0.1445, 0.2895, 0.6788], ["Si", 0.7944, 0.9199, 0.5046], ["O", 0.5592, 0.0201, 0.5795], ["Si", 0.5838, 0.0707, 0.6747], ["O", 0.058, 0.9949, 0.8638], ["O", 0.3217, 0.8275, 0.4673], ["O", 0.6065, 0.6383, 0.9777], ["O", 0.2736, 0.9337, 0.8833], ["O", 0.4102, 0.1571, 0.5449], ["Si", 0.7545, 0.4116, 0.7048], ["Si", 0.1526, 0.6696, 0.815], ["Si", 0.3824, 0.3813, 0.4749], ["O", 0.7914, 0.2646, 0.5428], ["O", 0.3096, 0.318, 0.8099], ["O", 0.9253, 0.4227, 0.8881], ["O", 0.1689, 0.6404, 0.9799], ["O", 0.1781, 0.1943, 0.5483], ["Si", 0.1407, 0.6846, 0.5565], ["Si", 0.4087, 0.1572, 0.7377], ["O", 0.0592, 0.3808, 0.5322], ["O", 0.2946, 0.0388, 0.5952], ["O", 0.6664, 0.8822, 0.5246], ["O", 0.2828, 0.3888, 0.5132], ["O", 0.0831, 0.5083, 0.6845], ["O", 0.2639, 0.934, 0.7878], ["O", 0.6341, 0.6353, 0.4597], ["O", 0.6168, 0.1663, 0.8943], ["O", 0.4409, 0.0209, 0.481], ["Si", 0.0409, 0.1342, 0.875], ["Si", 0.0366, 0.7919, 0.6307], ["O", 0.0734, 0.8048, 0.9123], ["O", 0.169, 0.7835, 0.8433], ["Si", 0.5937, 0.0809, 0.9323], ["O", 0.5638, 0.6092, 0.5451], ["O", 0.3382, 0.6858, 0.9221], ["O", 0.4513, 0.5824, 0.7112], ["O", 0.7207, 0.3471, 0.8701], ["O", 0.1245, 0.2185, 0.8462], ["O", 0.6153, 0.1667, 0.5128], ["O", 0.9609, 0.67, 0.7283], ["Si", 0.7641, 0.4029, 0.5513], ["O", 0.2963, 0.2298, 0.9405], ["O", 0.5025, 0.5318, 0.628], ["Si", 0.1611, 0.2949, 0.515], ["Be", 0.1107, 0.8961, 0.5044], ["O", 0.8868, 0.3203, 0.813], ["Si", 0.5885, 0.298, 0.8781], ["O", 0.8081, 0.0605, 0.4977], ["Si", 0.9644, 0.5898, 0.6876], ["O", 0.7118, 0.8252, 0.6712], ["O", 0.2015, 0.5454, 0.8294], ["O", 0.4816, 0.4801, 0.4812], ["O", 0.9717, 0.6781, 0.6502], ["Be", 0.6339, 0.5699, 0.5044], ["O", 0.4128, 0.4408, 0.574], ["O", 0.1419, 0.579, 0.9028], ["O", 0.9078, 0.1878, 0.8734], ["O", 0.2139, 0.7022, 0.7725], ["O", 0.7746, 0.4574, 0.9498], ["O", 0.5079, 0.7998, 0.8892], ["O", 0.2332, 0.9745, 0.522], ["O", 0.1401, 0.7543, 0.6002], ["O", 0.8996, 0.9322, 0.7042], ["Si", 0.445, 0.3472, 0.7975], ["Si", 0.5676, 0.8878, 0.5592], ["O", 0.0478, 0.9706, 0.4745], ["O", 0.4993, 0.7346, 0.6673], ["O", 0.9941, 0.3863, 0.963], ["O", 0.4734, 0.4827, 0.785], ["Si", 0.5423, 0.5487, 0.7489], ["O", 0.4495, 0.0458, 0.7662], ["O", 0.6879, 0.0319, 0.7054], ["O", 0.3188, 0.4004, 0.4329], ["O", 0.5253, 0.9535, 0.6559], ["Si", 0.4796, 0.1499, 0.504], ["O", 0.0953, 0.8787, 0.6639], ["Si", 0.5314, 0.832, 0.8445], ["O", 0.8107, 0.8501, 0.4627], ["O", 0.4774, 0.1398, 0.6959], ["O", 0.1511, 0.2451, 0.4704], ["Si", 0.2576, 0.2667, 0.8517], ["O", 0.4641, 0.0275, 0.9204], ["O", 0.267, 0.1733, 0.7335], ["O", 0.846, 0.51, 0.6869], ["O", 0.5919, 0.1482, 0.9767], ["O", 0.5848, 0.6781, 0.763], ["O", 0.2409, 0.0107, 0.9534], ["O", 0.1342, 0.6256, 0.4462], ["Si", 0.0124, 0.4561, 0.5709], ["Si", 0.0413, 0.9459, 0.7024], ["Si", 0.1385, 0.8798, 0.8775], ["O", 0.131, 0.1718, 0.9957], ["Si", 0.2361, 0.608, 0.9387], ["O", 0.6204, 0.1153, 0.4335], ["O", 0.4319, 0.2488, 0.4734], ["O", 0.0861, 0.153, 0.9202], ["Si", 0.91, 0.4691, 0.9357], ["Be", 0.6049, 0.2828, 0.6434], ["O", 0.1213, 0.7748, 0.5209], ["Si", 0.1429, 0.413, 0.6548], ["Si", 0.1326, 0.2049, 0.7181], ["Si", 0.7616, 0.9088, 0.7081], ["O", 0.4909, 0.3546, 0.9098], ["O", 0.4166, 0.3585, 0.9841], ["Si", 0.7528, 0.1908, 0.5028], ["O", 0.2688, 0.3773, 0.8839], ["O", 0.7346, 0.4845, 0.5138], ["O", 0.528, 0.3044, 0.834], ["O", 0.0815, 0.4087, 0.6112], ["Si", 0.1889, 0.1413, 0.9535], ["O", 0.9283, 0.8648, 0.6122], ["O", 0.7865, 0.2729, 0.4657], ["O", 0.8741, 0.4414, 0.5792], ["O", 0.0492, 0.266, 0.7528], ["Be", 0.4992, 0.6012, 0.6675], ["Si", 0.401, 0.9474, 0.7963], ["O", 0.4228, 0.8394, 0.9722], ["Be", 0.4183, 0.7283, 0.7071], ["O", 0.4505, 0.814, 0.8036], ["Si", 0.8599, 0.3205, 0.8613], ["Be", 0.3119, 0.4925, 0.5445], ["O", 0.9493, 0.6115, 0.9396], ["O", 0.2816, 0.4487, 0.6448]]}, "definitions": "The barrier for holes is the channel's valence edge less the insulator's, and that for electrons is the insulator's conduction edge less the channel's. By our own rule, the glass's valence edge passes over one filled level for every 20 anions, which in oxides usually puts it 0.2 to 0.7 eV under the highest, and with nitrogen can put it further. Its conduction edge passes over up to as many empty levels that are spread over fewer than ten atoms.", "run_times": ["r²SCAN and HSE06 on the channel's crystal in our DFT code (8 atoms): 46 s on 16 vCPUs (Intel Xeon).", "melt, quench and vibrations of the glass with PET-MAD, 6 runs (126 atoms): 2,245 to 2,468 s each on 4 vCPUs (AMD EPYC).", "r²SCAN relaxation of the glass in our DFT code, 6 runs (126 atoms): 110 to 371 s each on 16 vCPUs (AMD EPYC).", "levels of the glass in our DFT code, once with HSE06 and twice with dielectric-dependent PBE0, 6 runs (126 atoms): 200 to 376 s each on 16 vCPUs (AMD EPYC, Intel Xeon).", "melt and quench of the insulator on the channel with PET-MAD, 10 runs (254 atoms): 1,290 to 2,238 s each on 16 vCPUs (AMD EPYC).", "r²SCAN relaxation of the stack in our DFT code, 10 runs (254 atoms): 212 to 750 s each on 16 vCPUs (AMD EPYC, Intel Xeon)."]}